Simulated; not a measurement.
{"series": "Al in place of Ir at the grain boundaries of IrAl (CsCl type)", "what_changes": "the boundary", "about": "These values are gathered from the members' own records, and the series may have further members that aren't given here. A pair of members is compared in the methods that have both. The methods disagree on it if two put it in opposite orders, each by more than any stated margin, and it's otherwise too close to tell if one is within that margin. Signs are counted likewise. A percentage is null where the mean size is within the margin. Agreement between methods doesn't show that they're right.", "quantities": [{"quantity": "segregation energy, in eV: the guest's lowest form at the boundary less its lowest in the bulk, so negative where it's bound", "methods_and_checks": ["r²SCAN relaxations, from a learned potential's search, with the other methods as single points on those structures, scaled to their own lattices. They're at 0 K, with one guest in a small periodic cell. A guest is kept to its named sort of site, in the bulk too, though it may prefer another. In our tests on 6 cases in conducting compounds, twice the area moved the lowest segregation energy by 0.03 eV on average (3% of the mean size, and at most 0.05 eV), and the change in the work of separation by 0.02 eV on average (2% of the mean size, and at most 0.03 eV). Harder searches on other potentials found a form over 0.05 eV lower, in the bulk or at the boundary, in 1 of 20 random cases, and on the faces in 1 of 20. The wider cells were of NiAl, RuAl and TiN, the searches were in those, ZrN and TaN, and neither had a silicide or an antisite. Too few measurements could be compared to pass or fail our segregation energies in conducting compounds. Against the only one, a loosely measured free energy in NiAl, r²SCAN bound the guest too strongly, by 438% of the measured size."], "members": [{"member": "Σ3 (112)[1-10] symmetric tilt boundary", "r²SCAN": -1.13, "PBEsol": -1.08, "RPBE": -1.04}, {"member": "Σ5 (310)[001] symmetric tilt boundary", "r²SCAN": -1.67, "PBEsol": -1.66, "RPBE": -1.59}, {"member": "Σ3 (111)[1-10] symmetric tilt boundary", "r²SCAN": -1.78, "PBEsol": -1.7, "RPBE": -1.65}], "agreement": {"margin": 0.05, "all methods": {"on_each_member's_sign": {"agree": 3, "disagree": 0}, "on_each_pair's_order": {"agree": 2, "disagree": 0, "too_close_to_tell": 1}}, "PBEsol against r²SCAN": {"on_each_member's_sign": {"agree": 3, "disagree": 0}, "on_each_pair's_order": {"agree": 2, "disagree": 0, "too_close_to_tell": 1}, "mean_difference": 0.0467, "mean_absolute_difference_as_percent_of_the_mean_size": 3.1, "mean_absolute_difference_in_changes_between_members_as_percent_of_their_mean_size": 10.8}, "RPBE against r²SCAN": {"on_each_member's_sign": {"agree": 3, "disagree": 0}, "on_each_pair's_order": {"agree": 3, "disagree": 0}, "mean_difference": 0.1, "mean_absolute_difference_as_percent_of_the_mean_size": 6.6, "mean_absolute_difference_in_changes_between_members_as_percent_of_their_mean_size": 7.7}}}, {"quantity": "change in the ideal work of separation, in eV for each guest, when the boundary is parted into two free faces, with the guest in its lowest form on or just under either face", "methods_and_checks": ["r²SCAN relaxations, from a learned potential's search, with the other methods as single points on those structures, scaled to their own lattices. They're at 0 K, with one guest in a small periodic cell. A guest is kept to its named sort of site, in the bulk too, though it may prefer another. In our tests on 6 cases in conducting compounds, twice the area moved the lowest segregation energy by 0.03 eV on average (3% of the mean size, and at most 0.05 eV), and the change in the work of separation by 0.02 eV on average (2% of the mean size, and at most 0.03 eV). Harder searches on other potentials found a form over 0.05 eV lower, in the bulk or at the boundary, in 1 of 20 random cases, and on the faces in 1 of 20. The wider cells were of NiAl, RuAl and TiN, the searches were in those, ZrN and TaN, and neither had a silicide or an antisite. Too few measurements could be compared to pass or fail our changes to cohesion in conducting compounds. r²SCAN had the right sign for 0 of 2 guests that mechanical tests find to strengthen NiAl's boundaries, or for 2 of 2 with the guest left where the cut finds it. No other compound was checked."], "members": [{"member": "Σ3 (112)[1-10] symmetric tilt boundary", "r²SCAN": -2.22, "PBEsol": -2.25, "RPBE": -1.87}, {"member": "Σ5 (310)[001] symmetric tilt boundary", "r²SCAN": -1.51, "PBEsol": -1.46, "RPBE": -1.21}, {"member": "Σ3 (111)[1-10] symmetric tilt boundary", "note": "Relaxed again without the guest, the host of the form that the cut leaves ends in another form, 0.33 eV below the clean parted cell in r²SCAN. The guest's energies there count from that host. If it takes that form only once the guest has gone, they're too high by as much. In r²SCAN, on the faces, the cell without the guest is magnetic, which may be an artefact. So its faces are metastable, and the value of a guest that disturbs them is unsure by up to about 0.3 eV.", "r²SCAN": -2.25, "PBEsol": -2.37, "RPBE": -1.97}], "agreement": {"margin": 0.05, "all methods": {"on_each_member's_sign": {"agree": 3, "disagree": 0}, "on_each_pair's_order": {"agree": 2, "disagree": 0, "too_close_to_tell": 1}}, "PBEsol against r²SCAN": {"on_each_member's_sign": {"agree": 3, "disagree": 0}, "on_each_pair's_order": {"agree": 2, "disagree": 0, "too_close_to_tell": 1}, "mean_difference": -0.0333, "mean_absolute_difference_as_percent_of_the_mean_size": 3.3, "mean_absolute_difference_in_changes_between_members_as_percent_of_their_mean_size": 23.0}, "RPBE against r²SCAN": {"on_each_member's_sign": {"agree": 3, "disagree": 0}, "on_each_pair's_order": {"agree": 2, "disagree": 0, "too_close_to_tell": 1}, "mean_difference": 0.31, "mean_absolute_difference_as_percent_of_the_mean_size": 15.6, "mean_absolute_difference_in_changes_between_members_as_percent_of_their_mean_size": 9.5}}}]}